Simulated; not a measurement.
{"formula": "NaBeTiTe3", "space_group": "P2_1/m", "property": "magnetic ground state among collinear orders", "method": {"name": "r²SCAN+rVV10", "program": "dft", "known_error": "On metals with no moment on V to Ni or in an f shell in our tests, it told rightly whether a magnet has a net moment or is an antiferromagnet in 4 of 7, gave moments to 7 of 18 that have no magnetic order, and made weak magnets' moments several times too large. Its competing phases and elements may have used any of our builds. Put on one zero, their energies agreed within 0.13 meV per atom in nine of ten, but about one magnetic run in fifty ended in another state."}, "notes": ["The moments are spins alone, and a site's is that within a sphere whose radius is about 0.4 of its atom's shortest bond.", "A label such as Te2 counts that element's sites, in the structure's order.", "The values with spin–orbit coupling rest on a further run, with no atom moved and the spins started along c. All the others leave it out.", "The polarisation is averaged over about 0.1 eV.", "r²SCAN+rVV10 can give a metal moments that are too large, or that the real one lacks, and can choose the wrong order."], "caution": "Some of these results are doubtful; see the notes after them.", "values": {"magnetic_order": "ferromagnetic", "kind_of_order_is_decided_in_this_method": false, "net_moment_μB_per_formula_unit": 1.0, "magnetisation_T": 0.074, "site_moments_μB": {"Ti": 0.91, "Te2": -0.06}, "spin_polarisation_at_fermi_level_percent": 100, "whole_band_gap_of_the_insulating_spin_eV": 0.64, "with_spin_orbit": {"sizes_of_spin_moments_μB": {"Ti": 0.91}, "net_spin_moment_μB_per_formula_unit": 1.0}, "without_it_on_the_same_k_points": {"sizes_of_spin_moments_μB": {"Ti": 0.91}, "net_spin_moment_μB_per_formula_unit": 1.0}, "list_of_orders": [{"order": "parallel spins", "energy_meV_per_magnetic_atom": 0}, {"order": "spins opposed in none of the Ti–Ti pairs at 3.47 Å, none at 7.74 Å and all at 8.14 Å", "energy_meV_per_magnetic_atom": 0.8}, {"order": "spins opposed in none of the Ti–Ti pairs at 3.47 Å, all at 7.74 Å and none at 8.14 Å", "energy_meV_per_magnetic_atom": 2.0}, {"order": "spins opposed in none of the Ti–Ti pairs at 3.47 Å, all at 7.74 Å and all at 8.14 Å", "energy_meV_per_magnetic_atom": 3.2}, {"order": "spins opposed in all of the Ti–Ti pairs at 3.47 Å, all at 7.74 Å and none at 8.14 Å (0.6 μB on Ti)", "energy_meV_per_magnetic_atom": 140}]}, "structure": {"cell": {"a": 8.881, "b": 3.956, "c": 9.402, "beta": 108.11}, "sites": [["Na", "2e", 0.1777, 0.25, 0.2295], ["Be", "2e", 0.0771, 0.25, 0.5921], ["Ti", "2e", 0.6398, 0.25, 0.1266], ["Te", "2e", 0.1247, 0.25, 0.8607], ["Te", "2e", 0.5562, 0.25, 0.8202], ["Te", "2e", 0.784, 0.25, 0.4673]], "relaxed_in": "r²SCAN+rVV10", "starting_structure": "a calculated one from the Alexandria database"}, "ground_state": {"method": "r²SCAN+rVV10", "program": "dft", "energy_above_hull_meV_per_atom": 55}, "notes_on_the_results": {"notes": ["By their coarse meshes of k-points, the list's energies can be several meV off.", "The magnetic order is undecided, since the lowest states are too close to rank with confidence. One of them has opposed spins and no net moment, and the values are for another.", "This is the lowest state found from 13 collinear starts. The list's distances and energies, per Ti, are from rougher runs with fewer k-points, on the structure relaxed from parallel spins. With the full k-points, and relaxed only where that promised a gain, the best other state lies 1.1 meV per Ti higher. The list leaves out further states, from +49 up.", "It is a half-metal, with its gap in the minority spin."]}}